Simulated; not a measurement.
{"formula": "Sr6FeIr2O12", "space_group": "C2/m", "property": "Bader charges", "method": {"name": "r²SCAN+U (U = 2.5 eV on Fe), with Bader's analysis of the density", "program": "our DFT code", "known_error": "In our tests on over 100 crystals, our DFT code's and VASP's mean charges of an element differed by 0.01 e in the median, and by about 0.3 e at most, in perchlorates, where our DFT code's match a calculation with all the electrons."}, "notes": ["Sites are numbered by element in the order of the structure's list, and are given only where an element's atoms differ by 0.05 e or more.", "A Bader charge is not an oxidation state: in a salt it's usually smaller, and in an alloy it also counts how the atoms share the space.", "Our own script averages the atoms' charges, and gives any maximum of the density on a bond between two like atoms of a non-metal or metalloid to those atoms.", "Electrons between the atoms, as in an electride, count as an atom's unless the density has a maximum there.", "The values leave out spin–orbit coupling.", "The remaining notes are on the crystal's structure and ground state.", "The magnetic orders were compared without spin–orbit coupling, which is strong on Ir, and can change which is lowest.", "r²SCAN+U can choose the wrong magnetic order, or give one to a crystal that really has none."], "caution": "The crystal's structure or ground state is in some doubt; see the notes after the results.", "structure": {"cell": {"a": 16.604, "b": 5.529, "c": 6.891, "beta": 113.67}, "sites": [["Sr", "4i", 0.1141, 0, 0.7075], ["Sr", "4i", 0.2112, 0, 0.292], ["Sr", "4i", 0.452, 0, 0.7115], ["Fe", "2a", 0, 0, 0], ["Ir", "4i", 0.3325, 0, 1], ["O", "4e", 0.25, 0.25, 0], ["O", "4i", 0.0537, 0, 0.3226], ["O", "4i", 0.2807, 0, 0.6768], ["O", "4i", 0.3884, 0, 0.322], ["O", "8j", 0.0846, 0.2533, 0.0007]], "relaxed_in": "r²SCAN+U (U = 2.5 eV on Fe)", "starting_structure": "a guess, made by putting other elements into another crystal's structure, and relaxing or resizing it with learned potentials"}, "values": {"mean_charges_e": {"Sr": 1.6, "Fe": 1.91, "Ir": 1.88, "O": -1.27}, "charges_of_unlike_sites_e": {"O1": -1.13, "O2": -1.43, "O3": -1.31, "O4": -1.3, "O5": -1.23}, "mean_basin_volumes_Å3": {"Sr": 16.4, "Fe": 7.2, "Ir": 11.1, "O": 13.5}}, "ground_state": {"method": "r²SCAN+U", "program": "our DFT code", "energy_above_hull_meV_per_atom": 0, "magnetic_order": "ferromagnetic", "kind_of_order_is_decided_in_this_method": false}, "notes_on_the_results": {"notes": ["The remaining notes are on the crystal's structure and ground state.", "The magnetic order is undecided, since the lowest states are too close to rank with confidence.", "The crystal comes out as a metal with its U, which suits insulators: a U favours moments, and an order of charges or orbitals that would open a gap can be missed.", "Spin–orbit coupling takes the ground state's density of states at the Fermi level from 0.07 to 0.20 per eV per atom."]}, "run_times": {"this_property": ["Our DFT code, r²SCAN+U single point with Bader charges (21 atoms, 360 k-points, spin-polarised): 1.8 min on 16 vCPUs (Intel Xeon)."]}}